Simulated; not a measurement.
{"formula": "BiSn2Cl7", "space_group": "C2/c", "property": "electric field gradients and quadrupole couplings", "method": {"name": "r²SCAN+rVV10", "program": "dft", "known_error": "In our tests on 74 crystals, 83 quadrupole couplings of various elements lay typically 10% from the measured ones, and within 25% four times in five, though small ones can be far off."}, "notes": ["The gradients are for atoms at rest. Vzz is the tensor's principal value of largest size. A coupling is the size of eQVzz/h, for the isotope's tabulated quadrupole moment Q (Stone, IAEA, INDC(NDS)-0833, 2021, and for Bi arXiv:2503.19488). A site's number counts its element's sites in the structure's order. The gradients are calculated with harder PAW data than usual, which can change the gradients at elements other than Bi by about a tenth.", "Spin–orbit coupling is left out, which can move the gradients at and beside Bi and Sn. In our tests it moved some heavy elements' by next to nothing, and Bi's in Bi₂Se₃ by over half.", "The remaining notes are on the crystal's structure and ground state.", "Without spin–orbit coupling, the gap in r²SCAN+rVV10 of a compound of Pb, Bi or Po can be far wider than the real one, as it is in PbTe and Bi₂Te₃.", "With spin–orbit coupling a gap in r²SCAN+rVV10 is usually too narrow, so it needn't be nearer the real one than the gap without."], "caution": "Some of these results are doubtful; see the notes after them.", "values": {"sites": {"Bi": {"Vzz_1e21_V_per_m2": 18.0, "asymmetry": 0.82, "Vzz_axis": "at 79° to its shortest bond (to Cl)", "isotope": "209Bi", "quadrupole_coupling_size_MHz": 184, "highest_NQR_line_MHz": 28.8}, "Sn": {"Vzz_1e21_V_per_m2": -19.7, "asymmetry": 0.3}, "Cl1": {"Vzz_1e21_V_per_m2": -9.88, "asymmetry": 0.91, "isotope": "35Cl", "quadrupole_coupling_size_MHz": 19.5, "highest_NQR_line_MHz": 11.0}, "Cl2": {"Vzz_1e21_V_per_m2": 13.6, "asymmetry": 0.36, "isotope": "35Cl", "quadrupole_coupling_size_MHz": 26.9, "highest_NQR_line_MHz": 13.8}, "Cl3": {"Vzz_1e21_V_per_m2": -10.4, "asymmetry": 0.42, "isotope": "35Cl", "quadrupole_coupling_size_MHz": 20.6, "highest_NQR_line_MHz": 10.6}, "Cl4": {"Vzz_1e21_V_per_m2": -10.6, "asymmetry": 0.9, "isotope": "35Cl", "quadrupole_coupling_size_MHz": 21.0, "highest_NQR_line_MHz": 11.8}}}, "structure": {"cell": {"a": 15.834, "b": 9.019, "c": 10.955, "beta": 134.44}, "sites": [["Bi", "4e", 0, 0.2793, 0.25], ["Sn", "8f", 0.1252, 0.1965, 0.6982], ["Cl", "4e", 0, 0.6597, 0.25], ["Cl", "8f", 0.1589, 0.0871, 0.4746], ["Cl", "8f", 0.0838, 0.184, 0.1129], ["Cl", "8f", 0.1363, 0.4336, 0.5902]], "relaxed_in": "r²SCAN+rVV10", "starting_structure": "a calculated one from the Alexandria database"}, "ground_state": {"method": "r²SCAN+rVV10", "program": "dft", "energy_above_hull_meV_per_atom": 56, "magnetic_order": "none"}, "notes_on_the_results": {"notes": ["By Löwdin's projections, Bi's p orbital along the axis of Vzz holds 0.57 electrons, and the two across it 0.62 each on average. These counts move charge from anions to cations, so they compare only between sites with like neighbours, and to about 0.03 electron. In our tests an imbalance of under 0.2 electron followed the gradient poorly.", "Where the asymmetry is near 1, Vzz's sign and axis say little.", "The remaining notes are on the crystal's structure and ground state.", "The crystal's relaxation moved far from the starting structure."]}, "run_times": {"this_property": ["r²SCAN+rVV10 single point with electric field gradients (20 atoms, 4×4×4 k-mesh, 800 eV cutoff): 49 s on 16 vCPUs (Intel Xeon).", "r²SCAN+rVV10 single point (20 atoms, 4×4×4 k-mesh): 31 s on 16 vCPUs (Intel Xeon).", "Together these used 21 vCPU-minutes."]}}